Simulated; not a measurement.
{"formula": "Y2IrPt3Al4", "space_group": "P-4m2", "property": "electric field gradients and quadrupole couplings", "method": {"name": "r²SCAN", "program": "dft", "known_error": "These runs use's own PAW data, which differ from the ground state's."}, "notes": ["The gradients are for atoms at rest. Vzz is the tensor's principal value of largest size. A coupling is the size of eQVzz/h, for the isotope's tabulated quadrupole moment Q (Stone, IAEA, INDC(NDS)-0833, 2021). A site's number counts its element's sites in the structure's order.", "Spin–orbit coupling is left out, which can move the gradients at and beside Ir and Pt. In our tests it moved some heavy elements' by next to nothing, and Bi's in Bi₂Se₃ by over half."], "caution": "Some of these results are doubtful; see the notes after them.", "values": {"sites": {"Y": {"Vzz_1e21_V_per_m2": 3.04, "asymmetry": 0.31}, "Ir": {"Vzz_1e21_V_per_m2": 7.91, "asymmetry": 0.0, "Vzz_axis": "along c", "isotope": "191Ir", "quadrupole_coupling_size_MHz": 156, "highest_NQR_line_MHz": 78.0}, "Pt1": {"Vzz_1e21_V_per_m2": 15.3, "asymmetry": 0.0}, "Pt2": {"Vzz_1e21_V_per_m2": 1.35, "asymmetry": 0.15}, "Al1": {"Vzz_1e21_V_per_m2": -0.26, "asymmetry": 0.0, "isotope": "27Al", "quadrupole_coupling_size_MHz": 0.933, "highest_NQR_line_MHz": 0.28}, "Al2": {"Vzz_1e21_V_per_m2": -0.29, "asymmetry": 0.0, "isotope": "27Al", "quadrupole_coupling_size_MHz": 1.04, "highest_NQR_line_MHz": 0.311}, "Al3": {"Vzz_1e21_V_per_m2": -1.06, "asymmetry": 0.97, "isotope": "27Al", "quadrupole_coupling_size_MHz": 3.76, "highest_NQR_line_MHz": 0.999}}}, "structure": {"cell": {"a": 4.186, "c": 10.324}, "sites": [["Y", "2g", 0, 0.5, 0.2436], ["Ir", "1a", 0, 0, 0], ["Pt", "1b", 0.5, 0.5, 0], ["Pt", "2g", 0, 0.5, 0.6359], ["Al", "1c", 0.5, 0.5, 0.5], ["Al", "1d", 0, 0, 0.5], ["Al", "2g", 0, 0.5, 0.8729]], "relaxed_in": "r²SCAN", "starting_structure": "a calculated one from the Alexandria database"}, "ground_state": {"method": "r²SCAN", "program": "dft", "energy_above_hull_meV_per_atom": 15, "magnetic_order": "none"}, "notes_on_the_results": {"notes": ["By Löwdin's projections in the DFT code, Ir's d orbitals hold 8.18 electrons, and dxy + dx²−y² − (dxz + dyz)/2 − dz² is −0.14, with z along the axis of Vzz. These counts move charge from anions to cations, so they compare only between sites with like neighbours, and to about 0.03 electron. A positive imbalance makes Vzz more positive, but uneven p orbitals, which aren't counted, often outweigh it.", "The gradient at Pt1 and Pt2 is what is left of large parts that cancel.", "The gradient at Ir is less sure than the known error says.", "At Y, Pt1, Pt2, Al1, Al2 and Al3, a coarser mesh of k-points may change the gradient by up to a quarter, or by 0.04 × 10²¹ V/m² where it is small.", "We haven't compared a gradient at Pt1 and Pt2 with measurement, so the known error doesn't cover it.", "Where the asymmetry is near 1, Vzz's sign and axis say little."]}, "run_times": {"this_property": ["r²SCAN single point with electric field gradients (10 atoms, 2,250 k-points): 2.9 min on 4 vCPUs (Intel Xeon).", "r²SCAN single point with electric field gradients on a coarser k-mesh as a check (10 atoms, 1,024 k-points): 55 s on 4 vCPUs (Intel Xeon).", "r²SCAN single point (10 atoms, 486 k-points): 27 s on 4 vCPUs (AMD EPYC).", "Together these used 17 vCPU-minutes."]}}